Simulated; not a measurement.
{"formula": "Sc4GeCBi", "space_group": "Cmcm", "property": "orbital make-up of the electronic states", "method": {"name": "r²SCAN, with Löwdin's projections of the states", "program": "our DFT code", "known_error": "In our tests on 61 crystals, our DFT code and VASP agreed within 0.05 eV on a centre and 1 point on a share nine times in ten, but another choice of orbitals often changes a share by 10 to 60% of itself, and typically moves a centre by 0.1 eV, or by 0.3 for an early metal's d and 0.7 for a metal's p."}, "notes": ["Our DFT code projects the states on free atoms' orbitals, made orthogonal by Löwdin's method, and our own script averages over energy, so counts and shares are approximate.", "A shell's centre is the mean energy of the middle 80% of its filled states, over all its element's atoms, and its marks are the means around their 10% and 90% points. Its count includes its share of the bonds, so a formally empty shell has one too.", "Energies are from the Fermi level, and states are counted down to −17 eV. A shell may have gaps between its marks, so its centre is a mean and needn't be a level. Weight in a distant band can pull a mark far out, and the centre too.", "Densities of states are of both spins, and are converged to about 5%, except beside narrow peaks and in dips. Those at the Fermi level are averaged over about 0.1 eV, so beside a steep edge they take in its tail.", "The rest of the states lies in shells that aren't named, such as most elements' outer s, or in no orbital, as between the atoms. Most metals' empty p shells aren't projected on, so their neighbours' counts and shares take in part of that weight.", "The d shell of Sc is wide enough to take in part of the neighbours' states, so its weight in the filled states and at the Fermi level can be too high.", "These states are calculated without spin–orbit coupling, which would split Bi 6p."], "values": {"filled_shells": {"Sc 3d": {"electrons_per_atom": 1.8, "centre_eV": -2.61, "lower_mark_eV": null, "upper_mark_eV": -0.5}, "Ge 4s": {"electrons_per_atom": 1.5, "centre_eV": -8.64, "lower_mark_eV": -8.8, "upper_mark_eV": -7.2}, "Ge 4p": {"electrons_per_atom": 3.5, "centre_eV": -2.31, "lower_mark_eV": -4.2, "upper_mark_eV": -1.5}, "C 2p": {"electrons_per_atom": 3.5, "centre_eV": -3.21, "lower_mark_eV": -4.6, "upper_mark_eV": -2.1}, "Bi 6s": {"electrons_per_atom": 1.6, "centre_eV": -11.92, "lower_mark_eV": -12.2, "upper_mark_eV": -10.5}, "Bi 6p": {"electrons_per_atom": 4.0, "centre_eV": -3.43, "lower_mark_eV": -4.7, "upper_mark_eV": -2.2}}, "states_at_the_fermi_level_per_eV_per_atom": 0.69, "mean_states_per_eV_per_atom_in_ranges_from_the_fermi_level": {"−1.5 to 0 eV": 0.19, "−0.3 to 0 eV": 0.43, "0 to 0.3 eV": 0.84, "0 to 1.5 eV": 1.04}, "shares_at_the_fermi_level_percent": {"Sc 3d": 91, "Ge 4p": 2, "Bi 6p": 1, "C 2p": 1, "the rest": 5}, "states_at_the_fermi_level_per_eV_per_atom_of_its_element": {"Sc 3d": 1.1, "Ge 4s": 0.008, "Ge 4p": 0.089, "C 2p": 0.044, "Bi 6s": 0.007, "Bi 6p": 0.045}}, "structure": {"cell": {"a": 6.25, "b": 14.603, "c": 6.264}, "sites": [["Sc", "4c", 0, 0.0878, 0.25], ["Sc", "4c", 0, 0.4002, 0.25], ["Sc", "8d", 0.25, 0.25, 0], ["Ge", "4c", 0, 0.888, 0.25], ["C", "4c", 0, 0.246, 0.25], ["Bi", "4c", 0, 0.6012, 0.25]], "relaxed_in": "r²SCAN", "starting_structure": "a calculated one from the Alexandria database"}, "ground_state": {"method": "r²SCAN", "program": "our DFT code", "energy_above_hull_meV_per_atom": 20, "magnetic_order": "none"}, "notes_on_the_results": {"notes": ["Part of Sc 3d lies far down, among the s bands, which pull its lower mark down to −7.1 eV, so that isn't given as a value.", "Within 1.5 eV of the Fermi level the density of states, per eV and atom and averaged over about 0.1 eV, is highest (1.99) at +1.25 eV. It stays above half of that from +0.98 to +1.48 eV. Within 1.5 eV of the Fermi level it is lowest (0.042) at −0.55 eV."]}, "run_times": {"this_property": ["Our DFT code, r²SCAN single point with density of states (14 atoms, 6×6×6 k-mesh, 1,584-point k-mesh for the density of states): 49 s on 16 vCPUs (AMD EPYC)."]}}